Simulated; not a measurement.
{"formula": "Nd3Ni13B2", "space_group": "P6/mmm", "property": "sound speeds, the Debye temperature, and rough estimates of the thermal conductivity", "method": {"name": "Christoffel's equation for sound, starting from the crystal as relaxed in BEEF-vdW", "program": "VASP 6.6.1", "run_in": "BEEF-vdW", "by_quantity": ["Debye temperature, longitudinal speed of sound, transverse speed of sound: BEEF-vdW, from the elastic constants"], "in_general": "The elastic constants, from strained cells in the ground state's own method, give the speeds and the Debye temperature. Cahill's model gives the conductivity of a glass, and Slack's formula a rough one for the crystal, with no scattering calculated and the anharmonicity guessed from Poisson's ratio. In our test on 51 measured crystals, with r²SCAN's elastic constants, Slack's was typically off by a factor of 2.6, either way. The ground state's own program gives the stresses. Our own scripts fit the elastic constants to them, and apply the published formulas.", "caveats": ["Our PAW files hold the 4f electrons of Nd in the core, as those of a trivalent ion, so its 4f moments and levels are left out unless a method treats that shell by name."]}, "values": {"longitudinal_sound_speed_of_a_polycrystal_in_km/s": 5.24, "shear_sound_speed_of_a_polycrystal_in_km/s": 2.83, "Debye_mean_of_the_sound_speeds_in_km/s": 3.15, "highest_sound_speed_in_any_direction_in_km/s": 5.56, "lowest_sound_speed_in_any_direction_in_km/s": 2.74, "acoustic_impedance_of_a_polycrystal_in_MRayl": 43.2, "Debye_temperature_from_the_elastic_constants_in_K": 393, "least_lattice_thermal_conductivity_at_300_K_by_Cahill's_model_in_W/(m_K)": 0.95, "lattice_thermal_conductivity_at_300_K_by_Slack's_formula_in_W/(m_K)": null}, "structure": {"cell": {"a": 5.066, "c": 11.023}, "sites": [["Nd", "1a", 0, 0, 0], ["Nd", "2e", 0, 0, 0.328], ["Ni", "3g", 0.5, 0, 0.5], ["Ni", "4h", "1/3", "2/3", 0.3186], ["Ni", "6i", 0.5, 0, 0.1318], ["B", "2c", "1/3", "2/3", 0]], "relaxed_in": "BEEF-vdW", "starting_structure": "a measured one from the Crystallography Open Database"}, "notes_on_the_results": {"notes": ["Sound, from the elastic constants by VASP's BEEF-vdW: in a polycrystal 5.24 km/s lengthwise and 2.83 in shear, from a bulk modulus of 138 GPa, a shear modulus of 66.0 GPa and a density of 8.25 g/cm³. Its acoustic impedance is 43.2 MRayl.", "The three waves' speeds in km/s are 5.20, 2.79 and 2.74 along a; 5.56, 2.74 and 2.74 along c. Over all directions they range from 2.74 to 5.56.", "Debye temperature: 393 K, from a mean speed of 3.15 km/s, which is over the single crystal's directions and weights the slowest waves most.", "Cahill's model gives 0.95 W/(m K) at 300 K for the conductivity that its lattice would have as a glass, which is roughly the least that it could have.", "In BEEF-vdW it is a metal, whose electrons carry and scatter heat, so Slack's estimate is left out."]}, "run_times": {"this_calculation": ["The learned potential PET-OMat, finite-difference Hessian to precondition DFT's relaxation, 5 runs (18 atoms): 10 to 13 s each on 4 vCPUs (Intel Xeon), summing to 58 s.", "VASP, BEEF-vdW relaxation in a fixed cell for the elastic constants, 5 runs (18 atoms, 864 k-points, spin-polarised): from 29 min (2 steps) to 9.4 h (7 steps) on 32 vCPUs (AMD EPYC), summing to 17 h.", "Together these used 549 vCPU-hours."]}}